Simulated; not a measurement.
{"formula": "La2Pd2Pt6P", "space_group": "Amm2", "property": "Bader charges", "method": {"name": "r²SCAN, with Bader's analysis of the density", "program": "our DFT code", "known_error": "In our tests on over 100 crystals, our DFT code's and VASP's mean charges of an element differed by 0.01 e in the median, and by about 0.3 e at most, in perchlorates, where our DFT code's match a calculation with all the electrons."}, "notes": ["Sites are numbered by element in the order of the structure's list, and are given only where an element's atoms differ by 0.05 e or more.", "A Bader charge is not an oxidation state: in a salt it's usually smaller, and in an alloy it also counts how the atoms share the space.", "Our own script averages the atoms' charges, and gives any maximum of the density on a bond between two like atoms of a non-metal or metalloid to those atoms.", "Electrons between the atoms, as in an electride, count as an atom's unless the density has a maximum there.", "The values leave out spin–orbit coupling."], "values": {"mean_charges_e": {"La": 1.75, "Pd": -0.16, "Pt": -0.54, "P": 0.09}, "charges_of_unlike_sites_e": {"Pt1": -0.48, "Pt2": -0.84, "Pt3": -0.53, "Pt4": -0.45}, "mean_basin_volumes_Å3": {"La": 19.9, "Pd": 16.8, "Pt": 19.7, "P": 13.7}}, "structure": {"cell": {"a": 4.294, "b": 17.638, "c": 5.411}, "sites": [["La", "4d", 0, 0.125, 0], ["Pd", "4e", 0.5, 0.11, 0.4969], ["Pt", "2a", 0, 0, 0.4827], ["Pt", "2b", 0.5, 0, 0.8634], ["Pt", "4d", 0, 0.2019, 0.5013], ["Pt", "4e", 0.5, 0.2477, 0.757], ["P", "2b", 0.5, 0, 0.2768]], "relaxed_in": "r²SCAN", "starting_structure": "a calculated one, made by putting other elements into a structure from the Materials Project or the Crystallography Open Database and relaxing it with the learned potential PET-OMat"}, "ground_state": {"method": "r²SCAN", "program": "our DFT code", "energy_above_hull_meV_per_atom": 0, "magnetic_order": "none"}, "run_times": {"this_property": ["Our DFT code, r²SCAN single point with Bader charges (11 atoms, 432 k-points): 76 s on 4 vCPUs (AMD EPYC)."]}}